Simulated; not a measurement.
{"formula": "MgAg2Cd", "space_group": "Fm-3m", "property": "relaxed structure and formation energy", "method": {"name": "r²SCAN", "program": "dft", "known_error": "On alloys and other crystals with few anions or none in our tests, it missed measured formation enthalpies by 0.05 eV per atom and volumes by 1.5% on average. Its competing phases and elements may have used one too. Put on one zero, their energies agreed within 0.13 meV per atom in nine of ten, but about one magnetic run in fifty ended in another state."}, "notes": ["A learned potential took the relaxation's first steps, and DFT finished it. No distortion of lower symmetry was looked for, except any that an order of spins or orbitals brings, so the crystal may be unstable against one.", "The hull is built from a list of measured and predicted phases of these elements, in the same method. Most of those were relaxed by a learned potential and then loosely by DFT, which in a few left the potential's cell as it was.", "In our tests the cohesive energies of 22 transition metals missed by 0.4 eV per atom on average, and a compound carries its elements' errors in proportion.", "The states at the Fermi level are averaged over about 0.1 eV.", "The formation energy is relative to hcp Mg, fcc Ag and hcp Cd."], "caution": "Some of these results are doubtful; see the notes after them.", "structure": {"cell": {"a": 6.64}, "sites": [["Mg", "4a", 0, 0, 0], ["Ag", "8c", 0.25, 0.25, 0.25], ["Cd", "4b", 0.5, 0.5, 0.5]], "relaxed_in": "r²SCAN", "before_relaxation": {"source": "a measured one from the Crystallography Open Database", "space_group": "Fm-3m", "cell": {"a": 6.639}, "sites": [["Mg", "4a", 0, 0, 0], ["Ag", "8c", 0.25, 0.25, 0.25], ["Cd", "4b", 0.5, 0.5, 0.5]]}}, "values": {"formation_energy_eV_per_atom": -0.153, "energy_above_hull_meV_per_atom": 0, "cohesive_energy_eV_per_atom": 2.28, "band_gap_eV": 0.0, "states_at_fermi_level_per_eV_per_atom": 0.26, "unenhanced_sommerfeld_coefficient_mJ_per_K2_per_mol_of_atoms": 0.61, "density_g_per_cm3": 8.0, "volume_Å3_per_atom": 18.3, "magnetic_order": "none", "dimensions_of_bonding": 3, "is_polar": false, "nearest_neighbours_Å": {"Ag–Cd": 2.88, "Mg–Ag": 2.88}, "neighbours": {"Mg": "8 Ag at 2.88 Å and 6 Cd at 3.32 Å", "Ag": "4 Mg at 2.88 Å, 4 Cd at 2.88 Å and 6 Ag at 3.32 Å", "Cd": "8 Ag at 2.88 Å and 6 Mg at 3.32 Å"}, "lowest_mixture_of_other_formulas": [{"formula": "Mg3Ag4Cd", "space_group": "I4/mmm", "share_of_atoms": 0.545, "formation_energy_eV_per_atom": -0.183, "structure_is_from": "OQMD"}, {"formula": "MgAg5Cd4", "space_group": "P4/mmm", "share_of_atoms": 0.455, "formation_energy_eV_per_atom": -0.098, "structure_is_from": "Alexandria"}], "energy_above_that_mixture_meV_per_atom": -9}, "measured": ["Measured at an unlisted temperature: a = 6.639 Å (Matsuo et al., Scripta Metallurgica, 1978; COD 1509770). The relaxed volume is 0.1% larger.", "Measured: volume 18.29 Å³/atom (diffraction)."], "notes_on_the_results": {"notes": ["Learned potentials relaxed some other structures of this formula and put them higher, and DFT didn't calculate them, so one may still be lower. The nearest is in space group P4/mmm, and is estimated to lie about 10 meV per atom higher.", "The relaxed crystal is itself among the listed phases, one from the Materials Project, and the Materials Project or the COD lists a sample in its space group.", "No lower state came from starting with parallel spins."]}, "run_times": {"relaxation_and_ground_state": ["r²SCAN single point, 4 runs (4 atoms): from 4 s (432 k-points, spin-polarised, light settings) to 6 s (5×5×5 k-mesh, spin-polarised) on 4 vCPUs (AMD EPYC), summing to 19 s.", "r²SCAN relaxation, 2 runs (4 atoms, 4 steps): 5 s (8×8×8 k-mesh) and 9 s (14×14×14 k-mesh) on 4 vCPUs (AMD EPYC).", "r²SCAN single point with band energies (4 atoms, 9×9×9 k-mesh, bands at 108 k-points): 5 s on 4 vCPUs (AMD EPYC).", "Together these used 2.5 vCPU-minutes."]}}